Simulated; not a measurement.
{"formula": "C12H9ClN4OS", "space_group": "P-1", "property": "Bader charges", "method": {"name": "r²SCAN+rVV10, with Bader's analysis of the density", "program": "our DFT code", "known_error": "In our tests on over 100 crystals, our DFT code's and VASP's mean charges of an element differed by 0.01 e in the median, and by about 0.3 e at most, in perchlorates, where our DFT code's match a calculation with all the electrons."}, "notes": ["Sites are numbered by element in the order of the structure's list, and are given only where an element's atoms differ by 0.05 e or more.", "A Bader charge is not an oxidation state: in a salt it's usually smaller, and in an alloy it also counts how the atoms share the space.", "Our own script averages the atoms' charges, and gives any maximum of the density on a bond between two like atoms of a non-metal or metalloid to those atoms.", "The remaining notes are on the crystal's structure and ground state.", "In a crystal of molecules, the gap in r²SCAN+rVV10 was typically 35 to 45% narrower than by G₀W₀ in our tests."], "values": {"mean_charges_e": {"C": 0.41, "H": 0.19, "O": -1.19, "N": -1.31, "S": 0.09, "Cl": -0.25}, "charges_of_unlike_sites_e": {"C1": 0.05, "C2": 0.0, "C3": 1.53, "C4": 0.01, "C5": 0.67, "C6": 1.62, "C7": -0.03, "C8": -0.03, "C9": -0.01, "C10": 0.55, "C11": 0.54, "C12": 0.0, "H1": 0.52, "H2": 0.09, "H3": 0.52, "H4": 0.09, "H5": 0.06, "H6": 0.12, "H7": 0.07, "H8": 0.15, "H9": 0.07, "N1": -1.3, "N2": -1.34, "N3": -1.28, "N4": -1.33}, "mean_basin_volumes_Å3": {"C": 9.2, "H": 5.3, "O": 16.8, "N": 14.1, "S": 30.2, "Cl": 30.4}}, "structure": {"cell": {"a": 7.088, "b": 7.909, "c": 11.04, "alpha": 80.18, "beta": 74.76, "gamma": 85.35}, "sites": [["C", "2i", 0.0221, 0.2556, 0.096], ["C", "2i", 0.0468, 0.6308, 0.8163], ["C", "2i", 0.069, 0.4029, 0.2722], ["C", "2i", 0.0877, 0.7757, 0.9844], ["C", "2i", 0.1256, 0.6479, 0.3705], ["C", "2i", 0.125, 0.112, 0.6342], ["C", "2i", 0.2338, 0.5544, 0.8095], ["C", "2i", 0.2723, 0.6975, 0.9758], ["C", "2i", 0.3467, 0.5883, 0.8871], ["C", "2i", 0.3512, 0.8938, 0.6049], ["C", "2i", 0.3664, 0.0908, 0.7385], ["C", "2i", 0.4482, 0.9485, 0.6846], ["H", "2i", 0.0586, 0.3504, 0.7406], ["H", "2i", 0.0274, 0.8598, 0.0539], ["H", "2i", 0.0934, 0.8606, 0.4571], ["H", "2i", 0.2958, 0.4729, 0.738], ["H", "2i", 0.3579, 0.7249, 0.0379], ["H", "2i", 0.4039, 0.7816, 0.5593], ["H", "2i", 0.4292, 0.1436, 0.8031], ["H", "2i", 0.4198, 0.1178, 0.2981], ["H", "2i", 0.4941, 0.533, 0.8754], ["O", "2i", 0.1667, 0.2919, 0.3203], ["N", "2i", 0.0405, 0.8046, 0.3955], ["N", "2i", 0.0489, 0.5727, 0.292], ["N", "2i", 0.191, 0.974, 0.5778], ["N", "2i", 0.2038, 0.1715, 0.7152], ["S", "2i", 0.3123, 0.567, 0.43], ["Cl", "2i", 0.2521, 0.1528, 0.0789]], "relaxed_in": "r²SCAN+rVV10", "starting_structure": "a measured one from the Crystallography Open Database"}, "ground_state": {"method": "r²SCAN+rVV10", "program": "our DFT code", "energy_above_hull_meV_per_atom": 260, "magnetic_order": "none"}, "run_times": {"this_property": ["Our DFT code, r²SCAN+rVV10 single point with Bader charges (56 atoms, 72 k-points): 28 s on 16 vCPUs (Intel Xeon)."]}}